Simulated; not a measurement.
{"formula": "NdMoBO6", "space_group": "P2_1/c", "property": "dielectric response", "method": {"name": "r²SCAN perturbation theory, at 0 K", "program": "our DFT code", "known_error": "In our tests against measurements, in r²SCAN, electronic permittivities under 5, in transition metals' compounds, were typically 10% off (4 crystals), and static ones under 20 were 4% off (85, mostly measured at room temperature); in oxides with 4f in the core, three electronic ones were within 7% and four static ones under 30 were 1 to 22% off."}, "notes": ["The indices and the reflectance, at normal incidence, hold well below the gap and above the vibrations, and the polarisability is by Clausius and Mossotti's relation. A single permittivity is a mean over directions, and the single index and the reflectance follow from the mean electronic permittivity. The principal indices are listed lowest first, and the birefringence is their spread.", "Tensors have x along a and y in the plane of a and b, and a Born tensor is that of the atom at its site's listed position, with a row for each direction of the field. An element's sites are numbered in the structure's order.", "The listed frequencies are harmonic, at Γ and transverse, with each degenerate set given once. Stability away from Γ wasn't calculated.", "The remaining notes are on the crystal's structure and ground state.", "Nd is calculated as trivalent, with its 4f electrons held in the core, so their moment and levels are left out. Its PAW file is pslibrary's, regenerated with an added f projector that was set by agreement with VASP.", "The gap in r²SCAN is usually too narrow, but the 4f levels that are left out, above all Pr's and Tb's, can really lie inside a wide gap, and make the real one narrower still."], "structure": {"cell": {"a": 10.204, "b": 4.137, "c": 11.905, "beta": 116.6}, "sites": [["Nd", "4e", 0.1958, 0.2073, 0.0292], ["Mo", "4e", 0.3541, 0.6981, 0.8167], ["B", "4e", 0.0024, 0.6654, 0.8088], ["O", "4e", 0.0016, 0.7274, 0.4137], ["O", "4e", 0.0321, 0.1609, 0.3012], ["O", "4e", 0.2627, 0.7162, 0.4108], ["O", "4e", 0.2572, 0.7128, 0.1488], ["O", "4e", 0.3369, 0.2231, 0.2999], ["O", "4e", 0.4572, 0.2263, 0.1076]], "relaxed_in": "r²SCAN", "starting_structure": "a measured one from the Crystallography Open Database"}, "values": {"static_permittivity": 13.1, "electronic_permittivity": 3.85, "ionic_permittivity": 9.23, "refractive_index": 1.96, "principal_refractive_indices": [1.932, 1.975, 1.977], "birefringence": 0.046, "reflectance_below_the_gap": 0.105, "electronic_polarisability_Å3_per_formula_unit": 13.1, "static_permittivity_tensor": [[11.9, 0, -1.4], [0, 12.4, 0], [-1.4, 0, 14.9]], "electronic_permittivity_tensor": [[3.78, 0, -0.08], [0, 3.9, 0], [-0.08, 0, 3.86]], "born_charges_e": [{"site": "Nd", "mean": 4.59, "tensor": [[4.87, -0.14, 0.03], [0.03, 4.14, -0.28], [0.22, 0.16, 4.75]]}, {"site": "Mo", "mean": 4.73, "tensor": [[4.23, 0.07, -0.29], [0.01, 5.49, 0.3], [-0.23, 0.42, 4.48]]}, {"site": "B", "mean": 2.51, "tensor": [[2.03, -0.39, -0.3], [-0.36, 2.74, -0.25], [-0.67, 0.03, 2.75]]}, {"site": "O1", "mean": -2.15, "tensor": [[-2.59, -0.14, 0.48], [-0.18, -1.58, 0.24], [0.27, 0.4, -2.27]]}, {"site": "O2", "mean": -1.86, "tensor": [[-1.13, -0.22, -0.11], [-0.3, -2.31, 0.47], [0.2, 0.54, -2.13]]}, {"site": "O3", "mean": -2.07, "tensor": [[-2.86, -0.47, 1.05], [-0.57, -1.47, 0.35], [1.45, 0.47, -1.89]]}, {"site": "O4", "mean": -2.16, "tensor": [[-0.83, 0.02, 0.18], [-0.06, -2.17, -0.27], [-0.15, -0.29, -3.48]]}, {"site": "O5", "mean": -1.85, "tensor": [[-0.69, 0.1, 0.05], [0.14, -3.89, 0.41], [0.01, 0.39, -0.98]]}, {"site": "O6", "mean": -1.74, "tensor": [[-3.05, -0.35, -1.09], [-0.6, -0.94, -0.12], [-1.1, -0.14, -1.23]]}], "infrared_active_frequencies_cm-1": [57, 76, 98, 106, 114, 118, 119, 151, 153, 160, 167, 174, 177, 215, 223, 240, 240, 251, 258, 286, 297, 298, 311, 314, 338, 347, 354, 357, 362, 370, 387, 430, 433, 588, 633, 646, 712, 746, 749, 752, 800, 806, 873, 881, 925, 947, 1073, 1167, 1216, 1383, 1446], "permittivity_that_each_adds": [1.02, 0.02, 0.02, 0.75, 0.14, 0.66, 1.5, 0.03, 1.42, 0.31, 0.0, 0.06, 0.0, 0.49, 0.0, 0.27, 0.0, 0.05, 0.16, 0.01, 0.02, 0.0, 0.01, 0.17, 0.0, 0.03, 0.02, 0.26, 0.02, 0.0, 0.03, 0.35, 0.02, 0.0, 0.03, 0.24, 0.21, 0.02, 0.21, 0.05, 0.03, 0.22, 0.04, 0.0, 0.0, 0.09, 0.0, 0.1, 0.01, 0.11, 0.01], "other_optical_frequencies_cm-1": [55, 64, 76, 87, 89, 114, 124, 124, 129, 131, 138, 159, 165, 168, 175, 187, 218, 219, 225, 227, 248, 271, 275, 276, 301, 329, 332, 339, 349, 366, 373, 375, 377, 394, 433, 436, 589, 640, 650, 725, 731, 753, 775, 801, 820, 828, 846, 917, 935, 1075, 1167, 1212, 1453, 1462], "highest_polar_longitudinal_frequency_cm-1": 1451}, "ground_state": {"method": "r²SCAN", "program": "our DFT code", "energy_above_hull_meV_per_atom": 14, "magnetic_order_without_4f_moments": "none"}, "notes_on_the_results": {"notes": ["Of the 9.23 that the ions add to the mean permittivity, 1.50 comes from the vibration at 119 cm⁻¹ (kinetic energy 44% O, 39% Nd and 11% B), 1.42 from that at 153 cm⁻¹ (49% Nd, 27% Mo and 24% O) and 1.02 from that at 57 cm⁻¹ (49% Nd, 30% Mo and 21% O). The polar vibrations' mean frequency, weighted by what each adds and taken over inverse squares, is 119 cm⁻¹.", "The lowest optical vibration's kinetic energy is 43% Nd, 34% Mo and 24% O, and the highest one's 69% B and 31% O.", "The structure's symmetry forbids piezoelectricity."]}, "run_times": {"this_property": ["Our DFT code, r²SCAN DFPT Γ-point phonons, permittivity and Born charges with their ground state (36 atoms, 24 k-points, 96-point k-mesh for the field's response in a reduced basis): 4.5 min on one H100 GPU."]}}